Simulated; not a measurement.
{"film": "amorphous In–Ga–Zn oxide (In:Ga:Zn = 1:3:6)", "defect": "one H in an oxygen vacancy", "method": "Plane-wave PAW DFT in VASP 6.6.1, with the potentials In_d, Ga_d_GW, Zn, O and H, at 450 eV, in a periodic amorphous cell of about 72 metal atoms, made self-consistent at the one k-point (¼, ¼, ¼). Each run begins with a rough one in PBEsol, which in a charged cell gives a BRMIX warning, as it starts from neutral atoms. Every run is a single point at a structure that r²SCAN relaxed in our DFT code, in a cell that a learned potential had quenched. A defect's structure is a minimum from a search about one site. It needn't be the lowest there, nor its charge the stable one. The cell has one defect for about 100 O, and a uniform background cancels any charge. Its O are matched to the perfect film's by the least movement, which also names any vacant site, and a distance from the defect is from the nearest of that site and its H. r²SCAN and LAK are meta-GGAs, and HSE06 is a screened hybrid. A quadrupole coupling, as NMR sees it, is C_Q = eQV_zz/h, where V_zz is the largest principal value in size of the electric field gradient at the nucleus, with the atoms at rest and no spin. η is that tensor's asymmetry, from 0 to 1, and near 1 the sign of C_Q means little. Q is 2.85783 for ²H, −25.58 for ¹⁷O, 772 for ¹¹⁵In, 107 for ⁷¹Ga and 122 for ⁶⁷Zn, in mb (Pyykkö, Mol. Phys. 116, 1328, 2018), the last good to 8%. The cores are frozen, so their polarisation is left out. The atoms described are any H, any hydroxyl's O, the nearest metal to any H on metal and, where electrons are trapped, the nearby metal or pair of metals whose spheres gain most s electrons in r²SCAN. Beside an H, those must also match the metals that hold the electrons in our DFT code. If that leaves no O or no metal, the most changed one is added, which is that within 4 Å whose 1s level the defect moves most, up or down. In, Ga and Zn count as bonded to O within 2.65, 2.35 and 2.5 Å, and to H within 2.45, 2.2 and 2.25, and H to O within 1.3.", "film's_making": "The film is modelled by 8 cubic, periodic and stoichiometric cells of 154 atoms, with no surface and no hydrogen of their own. A learned potential cooled each from a melt, at 10 K/ps from 1,900 to 700 K, at no pressure. r²SCAN relaxed the cells to zero pressure, though a cube keeps a shear stress of about 1 GPa, and aged them: it put a vacancy (neutral, and +2) or a proton at each O, or a hydride beside each metal atom, relaxed, undid that and relaxed again, and kept any form that was over 0.04 eV lower with no O–O or metal–metal bond. A wider search can still find lower ones. A sputtered or ALD film isn't made so, and its structure may differ.", "known_errors": "Against PySCF's r²SCAN with all electrons in 11 small molecules, the gradients at In, Ga and Zn were on average 10 to 12% too small with the usual potentials, and 2 to 4% with semicore ones, which free the next s and p shells. With either they were about 4% too small at O, and 3% too large at H. In four cells of amorphous InGaZnO₄, semicore potentials raised In's by 10%, Ga's by 9% and Zn's by 4%. No value here is corrected for that. In five defects' cells with the usual potentials, a cutoff of 600 eV or four k-points moved an element's in r²SCAN by under 1% on average. No larger cell was tried, and no second code has repeated a film.", "lab_check": "Against seven measured couplings of Zn, Ga and O in crystalline oxides and hydroxides, r²SCAN's median miss was 20%, which misses our bar of 15%, LAK's 20% and HSE06's 18%. r²SCAN's were 20 to 26% too small at three Ga, 43% at the one Zn, and up to 17% too large at three O. With semicore potentials, which we tried afterwards, its median miss was 18%. We found none at In or H, or in a film.", "series": "Quadrupole couplings: single H atoms in oxygen vacancies in amorphous In–Ga–Zn oxide (In:Ga:Zn = 1:3:6)", "cell": {"name": "cell 7, site 102", "atoms_with_no_defect": "In7 Ga21 Zn42 O84", "side_Å": 12.59, "film's_density_g/cm³": 5.44}, "charge": "+1", "hydrogen_is": "H on metal", "metals_about_the_vacant_site_in_the_perfect_film": "GaZn3", "atoms_within_4_Å_of_the_defect_or_described_below,_by_their_numbers_in_this_cell,_xyz_in_Å": "the vacant site: 0.74 -0.03 0.35; H 153: 0.00 0.00 0.00; Zn 49: -0.40 1.03 1.12; Zn 28: 0.38 0.31 -1.67; O 82: 2.27 1.65 -0.47; O 137: -0.67 -1.37 -2.06; Ga 24: 0.76 -2.51 1.41; Zn 51: 3.13 1.04 1.08; O 124: -0.96 -2.59 0.76; Ga 9: -1.81 -2.08 -0.80; O 72: 1.89 -2.67 0.00; O 78: 0.15 2.79 1.36; O 127: 1.47 -1.65 2.85; O 107: -1.54 0.82 2.58; O 136: -0.58 1.89 -2.50; O 132: 4.09 -0.69 1.01; Zn 68: 3.60 -1.83 -0.45; O 76: -3.29 -1.02 -0.49; Zn 40: 1.74 3.34 0.21; O 120: 1.83 0.58 -3.03; Zn 57: 3.39 1.28 -1.99; O 88: 3.28 1.00 3.04; Zn 34: -0.79 3.47 -1.49", "nuclei": [{"nucleus": "²H of atom 153", "is": "an H on metal", "neighbours_(and_how_many_O_each_metal_has)": "Zn at 1.58 Å (2 O), Zn at 1.75 Å (3 O); nearest O at 2.57 and 2.84 Å", "C_Q_MHz": {"r²SCAN": 0.076, "LAK": 0.078, "HSE06": 0.077}, "η": {"r²SCAN": 0.29, "LAK": 0.28, "HSE06": 0.29}}, {"nucleus": "¹⁷O of atom 82", "is": "the most changed O within 4 Å", "neighbours_(and_how_many_O_each_metal_has)": "Zn at 1.87 Å (4 O), Zn at 1.90 Å (4 O), Zn at 1.93 Å (4 O)", "from_the_defect_Å": 2.41, "in_the_perfect_film": "Zn at 1.86 Å (4 O), Zn at 1.89 Å (4 O), Zn at 1.89 Å (4 O)", "moved_from_there_Å": 0.64, "in_the_perfect_film_in_r²SCAN": {"C_Q_MHz": 4.38, "η": 0.09}, "C_Q_MHz": {"r²SCAN": 2.67, "LAK": 2.54, "HSE06": 2.74}, "η": {"r²SCAN": 0.33, "LAK": 0.42, "HSE06": 0.3}}, {"nucleus": "⁶⁷Zn of atom 49", "is": "the nearest metal to an H on metal", "neighbours": "O at 1.86 and 1.86 Å; H at 1.58 Å; nearest metal Zn at 2.99 Å", "from_the_defect_Å": 1.58, "in_the_perfect_film": "O at 1.84, 1.87 and 1.90 Å; nearest metal Zn at 3.03 Å", "moved_from_there_Å": 0.25, "in_the_perfect_film_in_r²SCAN": {"C_Q_MHz": 60.0, "η": 0.19}, "C_Q_MHz": {"r²SCAN": 58.2, "LAK": 58.9, "HSE06": 59.3}, "η": {"r²SCAN": 0.14, "LAK": 0.13, "HSE06": 0.16}}], "other_atoms_within_4_Å": {"columns": "the atom (and its neighbours), its distance from the defect in Å, C_Q in MHz in the perfect film in r²SCAN, the same here in r²SCAN, LAK and HSE06, and η here in r²SCAN", "rows": ["Zn 28 (3 O and 1 H, was 4 O) 1.74 -12.9 -15.6 -16.0 -16.3 0.55", "O 137 (Ga2Zn) 2.57 5.93 5.90 5.45 6.12 0.29", "Ga 24 (4 O) 2.70 16.6 31.0 31.1 32.1 0.46", "Zn 51 (4 O) 2.71 -22.0 -30.4 -30.8 -32.2 0.97", "O 124 (Ga2Zn) 2.87 5.32 5.15 4.77 5.34 0.79", "Ga 9 (4 O) 2.87 10.7 12.9 12.9 13.3 0.35", "O 72 (InGaZn) 2.90 4.65 5.10 4.77 5.31 0.24", "O 78 (Zn4, was Zn5) 3.06 3.52 -2.62 -2.51 -2.71 0.91", "O 127 (InGaZn) 3.06 5.14 4.48 4.14 4.65 0.62", "O 107 (GaZn2) 3.12 -3.05 3.56 3.36 3.69 0.53", "O 136 (Zn4) 3.19 -1.79 1.62 1.53 1.65 0.78", "O 132 (InZn3) 3.47 0.88 -0.86 -0.78 -0.98 0.67", "Zn 68 (4 O) 3.47 16.6 18.6 18.8 18.8 0.54", "O 76 (Ga2Zn) 3.48 4.47 4.46 4.06 4.68 0.98", "Zn 40 (4 O) 3.52 33.2 19.9 20.5 20.4 0.79", "O 120 (Zn4) 3.59 1.73 2.12 2.01 2.18 0.50", "Zn 57 (4 O) 3.77 27.6 23.6 24.0 24.2 0.48", "O 88 (In3Zn) 3.84 4.38 4.59 4.28 4.82 0.46", "Zn 34 (3 O, was 4 O) 3.86 24.5 48.7 49.6 49.4 0.18"]}, "run_times": ["r²SCAN ground state, with core levels and field gradients, in VASP, 2 runs (154 atoms): 378 to 504 s each on 16 vCPUs (AMD EPYC).", "LAK ground state, with core levels and field gradients, in VASP (154 atoms): 908 s on 16 vCPUs (AMD EPYC).", "HSE06 ground state, with core levels and field gradients, in VASP (154 atoms): 2,464 s on 16 vCPUs (Intel Xeon)."]}